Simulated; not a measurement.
{"step": "Ru(chd)(CO)3* → Ru(chd)(CO)2* + CO*", "covered_by": "H*, 16 in the cell, or 10.1 a nm²", "abbreviations": {"chd": "1,3-cyclohexadiene, C6H8"}, "face": "Ru(0001)", "about": "Part of a network of reactions for the thermal atomic layer deposition of Ru on itself. The slab was cut from the crystal at rev-vdW-DF2's lattice (a = 2.711, c = 4.276 Å), and is 6.4 Å thick, with its lowest 50% of atoms held. In rev-vdW-DF2's tests of this slab with Cl, CO and an adatom, a finer k-mesh than the energies' moved an energy of adsorption by up to 0.01 eV (0.5%), a wider cell (where the site was the same) by 0.01 eV (0.6%), and more held layers by 0.07 eV (3.3%), where the percentages are of those energies' mean size.", "method": "Plane-wave PAW DFT in our DFT code. rev-vdW-DF2 made the structures and vibrations, from starts that learned potentials proposed, and r²SCAN+rVV10, optB88-vdW and RPBE are single points on those structures. optB88-vdW is close kin to rev-vdW-DF2, so their agreement shows little. RPBE has no dispersion, so it binds large fragments too weakly, to the slab and to each other. A star marks what is adsorbed. Energies are electronic, with no zero-point energy unless they say so. PET-MAD ran with D3 dispersion. The slab is Ru100, with its lowest 50 atoms held, in a cell of 1.59 nm² by 25 Å, with a dipole correction. Its k-mesh is 2×2 shifted for structures and 3×3 shifted for energies, which are extrapolated from a Gaussian smearing of 0.2 eV. Each energy had a search for lower electronic states. rev-vdW-DF2's also tested for a magnet, and the other methods have spin only where it found one. In a bond or a structure the slab's atoms are marked (s) and the layer's (l), and z is from the slab's highest atom under the layer alone. Atoms count as bonded within 1.22 times the sum of their covalent radii plus 0.1 Å, and hollows of different stacking aren't told apart. Wavenumbers are with the slab held still, so by the reduced mass the stretch of a bond to one of its atoms is too low, by up to about half where that atom is much the lighter. The layer is held still too, so the stretch of a heavy atom's bond to one of its light atoms can be several times too low. The layer's copies are spectators, and whatever the equation names is added to them. Every structure has that same count, which stay whole on the slab but are arranged anew, and its energy is taken against the layer alone, as its own search arranged it, which needn't be the lowest way. What is added can squeeze the spectators into the rest of a small cell, which can cost more than on a wide face at this coverage. Only a metal atom that is added, bare or in a complex, may bond to spectators, and not if one of its ligands is their like. Any other bond to one counts as another species, and so as another step. Whether such a layer would form, or last at a process's temperature, isn't tested here. Each reactant and product is at its lowest found, in a cell of its own with the whole layer. But Ru(chd)(CO)3* was sought by landing the free molecule, so a lower form may lie behind a barrier. A path may pass through such a form, and the values still count from the given one.", "the_layer_alone_in_rev-vdW-DF2": {"copies_by_their_bonds": {"H to 3 Ru": 16}}, "search": "The learned potential PET-MAD began 18 scans and 40 guesses with the bonds half made, tried tops in 80 further arrangements of the spectators, and refined the lowest. DFT tried 4 of its lowest paths, and a lower one may exist. Moves between sites, of the spectators too, are taken to be faster than the step.", "known_errors": ["Against 15 barriers of small molecules on Ru, Rh, Ir and NiAl, derived from measurements (three are those of functionals that match molecular beams, one of them RPBE), the mean absolute error was 0.41 eV (46% of the mean size) in rev-vdW-DF2, 0.50 (55%) in r²SCAN+rVV10, 0.35 (39%) in optB88-vdW and 0.16 (18%) in RPBE. On average rev-vdW-DF2 put the 7 from the gas 0.56 eV (77%) too low, the 5 splittings on the surface 0.29 eV (31%) too low and the 3 recombinations 0.28 eV (22%) too high. In rev-vdW-DF2, 29 differences between them of over 0.2 eV (0.87 on average) were 58% off, and 86% had the right sign. So rev-vdW-DF2 missed our pass mark (0.2 eV and 25%, with differences under 50% off and 85% right in sign). RPBE met it. Trends between faces are barely tested. No measured case had a halogen, a precursor or a large ligand, or was on Mo or a silicide.", "In all 26 whole reactions that were checked against tabulated enthalpies (of metal halides, carbonyls and RuO₄), all four methods put the way from the gaseous precursor to the film too far uphill, by a mean 1.6 to 1.9 eV a molecule (47% to 57% of the mean size). Their spread doesn't show this error, and how it's shared among the steps is unknown.", "That check is of clean faces. Among spectators only two values were checked, water's binding among O on Ru and CO's barrier to burning among O on Rh (with 0.44 of a layer, against the measured 0.5), and the mean absolute error was 0.18 eV (20% of the mean size) in rev-vdW-DF2, 0.33 (37%) in r²SCAN+rVV10, 0.18 (21%) in optB88-vdW and 0.27 (30%) in RPBE. These are too few for a pass.", "A lower arrangement may exist. A fragment that is no step's reactant has seldom had such a start.", "Of 161 random states and tops on covered faces, a search twice as long from another seed found one lower by over 0.1 eV for 29 (18%), by 1.12 eV at most, and only a higher one for 25. It found one for 1 of the 2 that had none.", "In 14 random cases with no spin in the narrower cells, VASP's r²SCAN+rVV10 gave the saddles' heights over their two ends within 0.008 eV of this program's on average (1.0% of their mean size), and 0.04 eV at worst."], "outcome": "In DFT a rough band between a minimum of the reactants and one of the products showed no saddle above both, so the top is the highest minimum on it.", "top_above_the_reactants_eV": {"covered": {"rev-vdW-DF2": 0.1, "r²SCAN+rVV10": 0.11, "optB88-vdW": -0.05, "RPBE": -0.04, "range": "0.16 eV, of values near zero (0.16 eV without RPBE)"}, "clean": {"rev-vdW-DF2": 0.2, "r²SCAN+rVV10": 0.23, "optB88-vdW": 0.11, "RPBE": 0.14}}, "top_above_the_free_molecule_eV": {"covered": {"rev-vdW-DF2": -3.03, "r²SCAN+rVV10": -3.62, "optB88-vdW": -2.91, "RPBE": -0.52, "range": "3.10 eV, 123% of their mean size (0.71 eV without RPBE)", "signs": "agree"}, "clean": {"rev-vdW-DF2": -3.53, "r²SCAN+rVV10": -4.16, "optB88-vdW": -3.34, "RPBE": -1.05}}, "rise_of_the_top_from_the_clean_face_eV": {"rev-vdW-DF2": 0.51, "r²SCAN+rVV10": 0.55, "optB88-vdW": 0.43, "RPBE": 0.53, "range": "0.12 eV, 24% of their mean size (0.12 eV without RPBE)", "signs": "agree"}, "entrance": "PET-MAD pressed the molecule through the layer onto the slab and lifted it off in several ways, and DFT relaxed only the highest point of the lowest one or two, with the height of its centre held and springs that keep its bonds from stretching far, which can raise it. A point whose layer then moved by over 0.8 Å is passed over, so the easiest way in may be lower. It lay 3.1 Å from the slab, and at -0.52 eV against the free molecule in rev-vdW-DF2. So no clear barrier over the gas was seen, but the potential may hide one further in.", "rates": {"about": "By transition-state theory, at kT/h over the highest in free energy of the top and the two sides, with no tunnelling, diffusion or count of equivalent paths. Where two fragments meet, a constant is per site, and is to be multiplied by both coverages. The adsorbate's atoms vibrate harmonically on a rigid slab, with imaginary modes and those under 50 cm⁻¹ raised to that, which understates the entropy of what is loosely bound. They leave out the layer's own vibrations and the entropy of its arrangements. The products apart have no energy here, so no rise to them is counted.", "°C": [200, 300, 400], "forward": "In every method its free energy only falls, so it's at the theory's ceiling of kT/h, about 1e13 per s.", "from_the_gas": {"about": "Of an ideal gas that is trapped at every collision, and then either leaves or takes this step, on 15 sites a nm². It assumes a free way to where the path begins, which may be a ready hole in the layer, so the real chance may be orders of magnitude lower.", "collisions_per_site_and_s_at_10_Pa": [5000.0, 4500.0, 4200.0], "log10_chance_per_collision_if_the_way_in_is_free": {"rev-vdW-DF2": [0.0, 0.0, 0.0], "r²SCAN+rVV10": [0.0, 0.0, 0.0], "optB88-vdW": [0.0, 0.0, 0.0], "RPBE": [-2.8, -3.6, -4.1], "range": [2.8, 3.6, 4.1], "range_without_RPBE": [0.0, 0.0, 0.0]}}}, "in_rev-vdW-DF2": {"apart": {"Ru(chd)(CO)3*": "Ru to 3 Ru; C to 3 Ru (×3); O to 1 Ru (×3)"}, "along_the_path": {"before": {"eV_against_the_top_on_the_structures_mesh": 0.0, "parting_Ru1–C16_Å": 2.21, "bonded": "Ru to 3 Ru; C to 2 Ru; O to 1 Ru (×2); C to 1 Ru (×2)"}, "top": {"eV_against_the_top_on_the_structures_mesh": 0.0, "parting_Ru1–C16_Å": 2.21, "bonded": "Ru to 3 Ru; C to 2 Ru; O to 1 Ru (×2); C to 1 Ru (×2)"}, "after": {"eV_against_the_top_on_the_structures_mesh": -0.43, "parting_Ru1–C16_Å": 3.25, "bonded": "Ru to 3 Ru; C to 3 Ru; C to 1 Ru (×2); O to 1 Ru"}}, "at_the_top": {"bonds_to_the_slab_Å": {"Ru1–Ru(s)": [2.71, 2.77, 2.84], "C16–Ru(s)": [1.95, 2.34], "O17–Ru(s)": [2.37], "C18–Ru(s)": [1.99], "O19–Ru(s)": [2.34], "C20–Ru(s)": [2.05]}, "own_bonds_Å": {"Ru1–C2": 2.19, "Ru1–C4": 2.17, "C2–C4": 1.43, "Ru1–C6": 2.24, "C4–C6": 1.43, "C6–C8": 1.51, "C8–C11": 1.54, "Ru1–C14": 2.27, "C2–C14": 1.42, "C11–C14": 1.51, "Ru1–C16": 2.21, "C16–O17": 1.22, "Ru1–C18": 2.04, "C18–O19": 1.22, "Ru1–C20": 2.07, "C20–O21": 1.19}, "bader_charge_e": -0.82, "bader_charges_e": {"Ru1": 0.62, "C2": -0.09, "C4": -0.09, "C6": -0.08, "C8": 0.06, "C11": 0.06, "C14": -0.1, "C16": 0.54, "O17": -1.1, "C18": 0.57, "O19": -1.1, "C20": 0.73, "O21": -1.11}, "work_function_eV": {"the_layer_alone": 5.28, "with_it": 4.65}, "wavenumbers_cm-1": "43 54 65 72 81 100 110 141 149 205 222 224 232 251 286 298 328 335 345 364 388 432 437 453 478 528 532 554 613 783 814 839 857 878 915 945 986 1002 1009 1059 1110 1127 1166 1216 1257 1303 1325 1392 1415 1418 1447 1453 1536 1552 1757 2910 2926 2965 3008 3042 3068 3086 3102", "to_the_nearest_spectators_Å": ["H15–H(l) 2.60", "O19–H(l) 2.73", "H15–H(l) 2.74"], "structure_Å": "Ru1 0.00 0.00 2.29; C2 -1.34 -0.41 3.98; H3 -2.06 -1.22 3.87; C4 0.02 -0.66 4.36; H5 0.37 -1.67 4.55; C6 0.86 0.48 4.30; H7 1.94 0.31 4.39; C8 0.36 1.81 4.84; H9 0.36 1.74 5.94; H10 1.05 2.61 4.57; C11 -1.05 2.11 4.31; H12 -1.04 2.99 3.64; H13 -1.74 2.37 5.14; C14 -1.63 0.93 3.58; H15 -2.57 1.09 3.06; C16 -0.87 -1.92 1.62; O17 -0.74 -2.99 2.19; C18 0.68 1.84 1.74; O19 1.20 2.86 2.16; C20 1.76 -1.08 2.07; O21 2.56 -1.53 2.81; Ru(s) -1.45 -0.95 0.04; Ru(s) 1.33 -0.99 0.07; Ru(s) -0.11 1.40 -0.03; Ru(s) -0.09 -3.36 -0.05; Ru(s) 1.29 3.71 -0.02; H(l) -4.12 0.58 1.03; H(l) 1.28 5.33 1.00; H(l) -2.76 2.93 1.04"}}, "notes": ["Where a top lies below the reactants or the products, the barrier is only the rise to the higher of those."], "notes_on_the_results": {"doubts": ["Another path has a saddle in rev-vdW-DF2, at +0.30 eV from this top."]}, "run_times": ["a search for a fragment's layers with the learned potential PET-MAD (138 atoms): 2,236 s on 16 vCPUs (AMD EPYC).", "anneals by molecular dynamics, and relaxations with a learned potential, and not DFT (116 atoms): 110 s on one shared H100.", "relaxations with a learned potential, and not DFT (116 atoms): 1 s on one shared H100.", "rev-vdW-DF2 relaxation of a slab in our DFT code, 5 runs (116 atoms): 65 to 153 s each on 16 vCPUs (AMD EPYC, Intel Xeon).", "rev-vdW-DF2 single point on a slab in our DFT code, with a search for lower electronic states, 3 runs (116 atoms): 39 to 776 s each on 16 vCPUs (AMD EPYC).", "a search for a fragment's poses with the learned potential PET-MAD (121 atoms): 662 s on 16 vCPUs (AMD EPYC).", "a search for a step's saddles with the learned potential PET-MAD, 3 runs (121 to 137 atoms): 1,128 to 2,807 s each on 16 vCPUs (AMD EPYC).", "a search for a fragment's poses among spectators with the learned potential PET-MAD (137 atoms): 978 s on 16 vCPUs (AMD EPYC).", "rev-vdW-DF2 search for a saddle and its ends in our DFT code, with the learned potential PET-MAD choosing the steps (137 atoms): 5,084 s on 16 vCPUs (AMD EPYC).", "r²SCAN+rVV10 single point on a slab in our DFT code, with a search for lower electronic states, 2 runs (116 to 137 atoms): 365 to 622 s each on 16 vCPUs (AMD EPYC).", "optB88-vdW single point on a slab in our DFT code, with a search for lower electronic states, 2 runs (116 to 137 atoms): 90 to 152 s each on 16 vCPUs (AMD EPYC).", "RPBE single point on a slab in our DFT code, with a search for lower electronic states, 2 runs (116 to 137 atoms): 61 to 143 s each on 16 vCPUs (AMD EPYC).", "a run of our DFT code that needed more memory (137 atoms): 1,252 s on 16 vCPUs (AMD EPYC).", "rev-vdW-DF2 single point on a slab in our DFT code, with a search for lower electronic states (137 atoms): 518 s on 32 vCPUs (AMD EPYC).", "rev-vdW-DF2 force constants of an adsorbate by finite differences in our DFT code, 4 runs (137 atoms): 1,702 to 1,859 s each on 16 vCPUs (AMD EPYC)."]}